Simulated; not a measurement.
{"formula": "LuV6Sn6", "space_group": "P6/mmm", "property": "phonon-limited electrical resistivity", "method": {"name": "Harmonic phonons and their coupling to the electrons by linear response in PBEsol, with spin–orbit coupling, and then the Boltzmann equation, whose result our own script scales to the converged plasma energy", "program": "dft", "known_error": "In our tests on 16 heavy metals it gave 0.6 to 1.3 times the measured resistivities, and typically 0.85 times."}, "notes": ["The mesh of phonons stands for a supercell 16 Å wide. The electrons' smearing of 0.4 eV, with which the phonons were calculated, can hide a weak charge-density wave. For the sums over the Fermi surface, the phonons and their coupling were interpolated onto a much denser mesh.", "The resistivity that is given without an axis is the inverse of the conductivity's mean over directions, the mean free path is a mean too, and the plasma energy a root mean square.", "In our tests on 19 superconductors, which were without spin–orbit coupling, λ in PBEsol missed the value inferred from experiment by a factor of 1.4 on average.", "It's in PBEsol since we don't run r²SCAN's linear response with spin–orbit coupling."], "caution": "Some of these results are doubtful; see the notes after them.", "values": {"resistivity_300K_microohm_cm": 84, "resistivity_by_axis_300K_microohm_cm": {"a": 68, "c": 160}, "resistivity_rise_300K_percent_per_K": 0.35, "resistivity_77K_microohm_cm": 17, "resistivity_of_8nm_wire_along_best_of_three_axes_300K_microohm_cm": 110, "current_weighted_mean_free_path_300K_nm": 6.9, "drude_lifetime_300K_fs": 18, "electronic_thermal_conductivity_by_wiedemann_franz_300K_W_per_m_K": 8.7, "plasma_energy_eV": 1.8, "plasma_energy_by_axis_eV": {"a": 1.9, "c": 1.4}, "root_mean_square_fermi_speed_1e6_m_per_s": 0.29, "states_of_both_spins_at_fermi_level_per_eV_per_atom": 0.26, "electron_phonon_coupling_lambda": 0.25, "transport_electron_phonon_coupling": 0.35, "phonon_energy_below_which_half_of_the_transport_coupling_lies_meV": 5.0, "phonon_energy_below_which_half_of_the_resistivity_at_77K_lies_meV": 4.7}, "structure": {"cell": {"a": 5.455, "c": 9.202}, "sites": [["Lu", "1a", 0, 0, 0], ["V", "6i", 0.5, 0, 0.248], ["Sn", "2c", "1/3", "2/3", 0], ["Sn", "2d", "1/3", "2/3", 0.5], ["Sn", "2e", 0, 0, 0.3267]], "relaxed_in": "r²SCAN", "starting_structure": "a calculated one from the Open Quantum Materials Database"}, "ground_state": {"method": "r²SCAN", "program": "dft", "energy_above_hull_meV_per_atom": 0, "magnetic_order": "none"}, "notes_on_the_results": {"notes": ["A separate calculation in r²SCAN, without spin–orbit coupling, found an imaginary harmonic phonon, of 2.2i meV. So the crystal may distort, or its softest phonons may depend much on the method or the meshes, and these values may be well off.", "The values aren't for the structure given, but for the one to which it relaxes again in PBEsol without spin–orbit coupling, where its volume is 2.2% smaller.", "The density of states is averaged over much less than 0.1 eV, and a mean over that range differs from it.", "In μΩ cm, the resistivity is 1207 times the transport coupling, λ_tr, over the square of the plasma energy in eV, times 0.98 for how fully 300 K excites the phonons, and times 0.63 for the rest: the current favours the states that scatter least, and the bands change within kT of the Fermi level. The rise with temperature and the value at 77 K are by Ziman's formula, which at 77 K lay 10 to 80% above the full Boltzmann equation in our tests.", "The wire is a square one along a, the best of three directions at right angles, whose walls scatter every electron diffusely. Wires in other directions may differ: in our two tests on cubic metals, they gave up to 7% more in NiAl, and about twice as much in ReO₃.", "The mean free path isn't scaled to the converged plasma energy, and its convergence with the mesh for the Fermi surface wasn't checked. With an eighth of the points on the mesh for the Fermi surface, the resistivity comes out within 1%, and the wire's differs by 1%. The density of states on the mesh for the Fermi surface is 7% above the converged one, so λ is probably about as much too high. The figure that is given for the states at the Fermi level is the converged one, and not the mesh's. There were 2 runs, in which the phonons' mesh, the k-points and the Fermi surface's mesh stood for supercells of the following widths. At 16, 32 and 97 Å, the Fermi surface wasn't well resolved, and λ was 0.25. The run at 16, 32 and 130 Å gave this result. The phonons' own mesh wasn't refined. At q = (0.5, 0, 0) and q = (0.5, 0, 0.5) in the reciprocal axes of the cell that is given, where a distortion would double the primitive cell, the phonons are merely interpolated, so an instability there could be missed."]}, "run_times": {"this_property": ["PBEsol single point, 2 runs (13 atoms): 5 s (75 k-points) and 12 s (486 k-points) on 4 vCPUs (AMD EPYC).", "PBEsol relaxation (13 atoms, 196 k-points, 5 steps): 28 s on 4 vCPUs (Intel Xeon).", "PBEsol+SOC DFPT electron–phonon coupling with its ground state, Boltzmann resistivity and Eliashberg equations, 2 runs (13 atoms, 144 k-points, 18-point q-mesh): 70 min (9,216-point fine k- and q-mesh) and 1.9 h (3,888-point fine k- and q-mesh) on 60 vCPUs (Intel Xeon).", "Together these used 186 vCPU-hours."]}}